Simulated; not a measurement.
{"formula": "Cu2CdSnSe4", "space_group": "I-42m", "property": "relaxed structure and ground state", "method": {"name": "r²SCAN+D3", "program": "dft", "in_general": "The crystal is relaxed with density functional theory in a plane-wave PAW code, using r²SCAN+D3, with spin. That is r²SCAN, a meta-GGA functional, with the D3(BJ) correction for dispersion forces. DFT starts from a learned potential's guess (PET-MAD or PET-OMat) where that lies near the starting structure, and from the starting structure too where the guess goes far. A few collinear magnetic orders are tried wherever a moment survives, and the relaxation keeps the starting symmetry unless such an order lowers it. All this is at 0 K, for perfectly ordered crystals, without zero-point energy, spin–orbit coupling or a Hubbard U. D3 adds an attraction between pairs of atoms, whose strength goes by their elements and their numbers of neighbours. It is used with Becke–Johnson damping and without its three-body term. D4 has one, but its pair terms differ too, since they depend on charges and have other fitted numbers. In the binding between layers, chains or molecules, that difference outweighed the triples in about half of 38 crystals that we compared. For some elements the pairs' strength can change abruptly with the number of neighbours, which put steps of up to 75 meV per atom in the energies of their measured crystals as we scaled the cells. Such steps turned up with Cr, Mn, Fe, Co, Ni, Ge, Mo, Tc, Ru, Pd, In, Sn, W, Re, Tl and Pb, though seldom with some of them."}, "notes": ["The dispersion term of r²SCAN+D3 can change abruptly with an atom's number of neighbours. As we scaled measured crystals' cells, this put steps of up to 6 meV per atom in the energies of some with Sn. We didn't check this crystal or its elements' references for such a step. One could make its cell and energy wrong."], "structure": {"cell": {"a": 5.82, "c": 11.397}, "sites": [["Cu", "4d", 0, 0.5, 0.25], ["Cd", "2a", 0, 0, 0], ["Sn", "2b", 0, 0, 0.5], ["Se", "8i", 0.2444, 0.2444, 0.3593]], "relaxed_in": "r²SCAN+D3", "starting_structure": "a measured one from the Crystallography Open Database", "before_relaxation": {"space_group": "I-42m", "cell": {"a": 5.834, "c": 11.404}, "sites": [["Cu", "4d", 0, 0.5, 0.25], ["Cd", "2a", 0, 0, 0], ["Sn", "2b", 0, 0, 0.5], ["Se", "8i", 0.2379, 0.2379, 0.3624]]}}, "values": {"volume_Å3_per_atom": 24.12, "density_g_per_cm3": 5.8, "formation_energy_eV_per_atom": -0.429, "band_gap_eV": 0.0, "magnetic_order": "none"}, "measured": ["Measured at an unlisted temperature: a = 5.834 Å and c = 11.404 Å (Olekseyuk et al., Journal of Alloys and Compounds 340, 141, 2002; COD 1531985). The relaxed volume is 0.5% smaller. In the measured cell, the relaxed fractional coordinates put every atom within 0.07 Å of its measured place."], "notes_on_the_results": {"notes": ["Relaxed Cu₂CdSnSe₄: space group I-42m, 8 atoms in the primitive cell, 24.12 Å³ per atom, 5.80 g/cm³", "Neighbours: Cu has 4 Se at 2.41 Å [CuSe₄ tetrahedron, angles 106 to 118°]. Cd has 4 Se at 2.64 Å [CdSe₄ tetrahedron, angles 105 to 112°]. Sn has 4 Se at 2.57 Å [SnSe₄ tetrahedron, angles 103 to 113°]. Se has 2 Cu at 2.41 Å, 1 Sn at 2.57 Å and 1 Cd at 2.64 Å.", "Formation energy: −0.429 eV per atom, from fcc Cu (space group Fm-3m), hcp Cd (space group P6_3/mmc), grey Sn (space group Fd-3m) and trigonal Se (space group P3_121).", "Magnetism: no moments. No lower state came from starting with parallel spins.", "Band gap (r²SCAN+D3): none, or under 0.05 eV, as the valence and conduction bands touch or nearly do. They are at most 0.01 eV apart, and the search goes no further. The density of states at the Fermi level, averaged over about 0.1 eV, is under 0.02 per eV per atom."]}, "run_times": {"this_calculation": ["r²SCAN+D3 single point, 5 runs (8 atoms): from 11 s (200 k-points, light settings) to 29 s (200 k-points, spin-polarised, light settings) on 4 vCPUs (Intel Xeon), summing to 1.7 min.", "r²SCAN+D3 relaxation (8 atoms, 200 k-points, 5 steps): 19 s on 4 vCPUs (AMD EPYC).", "r²SCAN+D3 single point with band energies, 3 runs (8 atoms, 245 k-points): from 22 s (bands at 14 k-points) to 28 s (bands at 105 k-points) on 4 vCPUs (Intel Xeon), summing to 75 s.", "r²SCAN+D3 single point with band energies (8 atoms, 245 k-points, bands at 336 k-points): 16 s on 16 vCPUs (AMD EPYC).", "s-dftd3, D3 dispersion energies at several volumes (8 atoms): 1 s on 4 vCPUs (AMD EPYC).", "Together these used 17 vCPU-minutes."]}}